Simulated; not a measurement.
{"formula": "AuCl3", "space_group": "P2_1/c", "property": "relaxed structure and ground state", "method": {"name": "optB88-vdW", "program": "VASP 6.6.1", "in_general": "The crystal is relaxed with density functional theory in VASP, a plane-wave PAW code, using optB88-vdW, a nonlocal van der Waals functional, with spin. DFT starts from a learned potential's guess (PET-MAD or PET-OMat) where that lies near the starting structure, and from the starting structure too where the guess goes far. A few collinear magnetic orders are tried wherever a moment survives, and the relaxation keeps the starting symmetry unless such an order lowers it. All this is at 0 K, for perfectly ordered crystals, without zero-point energy, spin–orbit coupling or a Hubbard U. VASP gives the energies, forces and stresses, and our own optimiser moves the atoms and the cell, with the stress corrected for the finite cutoff."}, "values": {"volume_Å3_per_atom": 26.28, "density_g_per_cm3": 4.79, "formation_energy_eV_per_atom": -0.452, "band_gap_eV": 1.0, "least_direct_gap_eV": 1.09, "magnetic_order": "none"}, "structure": {"cell": {"a": 6.452, "b": 11.038, "c": 6.458, "beta": 113.93}, "sites": [["Au", "4e", 0.0395, 0.0885, 0.2393], ["Cl", "4e", 0.1995, 0.6592, 0.1039], ["Cl", "4e", 0.2679, 0.0072, 0.0613], ["Cl", "4e", 0.3443, 0.1745, 0.5255]], "relaxed_in": "optB88-vdW", "starting_structure": "a measured one from the Crystallography Open Database", "before_relaxation": {"space_group": "P2_1/c", "cell": {"a": 6.57, "b": 11.04, "c": 6.44, "beta": 113.3}, "sites": [["Au", "4e", 0.0415, 0.0868, 0.2337], ["Cl", "4e", 0.18, 0.662, 0.105], ["Cl", "4e", 0.258, 0.003, 0.059], ["Cl", "4e", 0.335, 0.169, 0.509]]}}, "measured": ["Measured at an unlisted temperature: a = 6.570 Å, b = 11.040 Å, c = 6.440 Å and β = 113.30° (Clark et al., Acta Crystallographica, 1958; COD 2310075). The relaxed volume is 2.0% smaller. In the measured cell, the relaxed fractional coordinates put every atom within 0.14 Å of its measured place."], "notes_on_the_results": {"notes": ["Relaxed AuCl₃: space group P2_1/c, 16 atoms in the primitive cell, 26.28 Å³ per atom, 4.79 g/cm³", "Neighbours: Au has 4 Cl at 2.29 to 2.39 Å [AuCl₄ square, angles 85 to 93°]. Cl1 has 1 Au at 2.30 Å. Cl2 has 2 Au at 2.38 and 2.39 Å (95° apart). Cl3 has 1 Au at 2.29 Å. The shortest Au–Au distance is 3.51 Å.", "The strongest bonds, judged by their lengths, form separate Au₂Cl₆ groups, and the shortest contact between those is Cl–Cl at 3.37 Å.", "DFT ends in this structure both from the starting structure and from a learned potential's guess.", "Formation energy: −0.452 eV per atom, from fcc Au (space group Fm-3m) and Cl₂ molecules.", "Magnetism: no moments survive from a start with parallel spins.", "Band gap (optB88-vdW): 1.00 eV, indirect, from the zone-boundary point k = (0.5, 0, 0) to a point near k = (0.56, 0, −0.38). The least direct gap is 1.09 eV, at a point near k = (0.56, 0, −0.21). Here k is in the reciprocal axes of the conventional cell."]}, "run_times": {"this_calculation": ["VASP, optB88-vdW single point, 2 runs (16 atoms, 12 k-points, spin-polarised, light settings): 75 s to 1.9 min each on 32 vCPUs (AMD EPYC).", "The learned potential PET-OMat, finite-difference Hessian to precondition DFT's relaxation, 3 runs (16 atoms): 10 to 12 s each on 4 vCPUs (AMD EPYC), summing to 32 s.", "VASP, optB88-vdW relaxation, 3 runs (16 atoms): from 3.1 min (8 k-points, 5 steps) to 6.2 min (12 k-points, 7 steps) on 32 vCPUs, summing to 13 min.", "VASP, optB88-vdW single point with band energies (16 atoms, 24 k-points, bands at 150 k-points): 4.1 min on 32 vCPUs (AMD EPYC).", "Together these used 11 vCPU-hours."]}}